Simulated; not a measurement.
{"formula": "Ba2SrAg3", "space_group": "P4/mmm", "property": "optical response and colour of a metal", "method": {"name": "r²SCAN", "program": "dft", "known_error": "In our tests on 21 metals, its reflectance near 633 nm missed the measured one by 4 percentage points in the median, but by 19 to 28 in copper, TiN and AuAl₂, and in an earlier test by 38 in VN."}, "notes": ["The spectrum is that of independent particles, without local fields or spin–orbit coupling. The free electrons' damping isn't calculated, but taken as 0.1 eV. The transitions between bands are smeared by 0.1 eV, and their lifetimes, which would smooth peaks and dips, are left out.", "A reflectance is a flat surface's at normal incidence, and the colour is that of its mirror reflection in daylight. They and ε are means over polarisations. The film is free-standing and has that mean ε, and the sunlight is AM1.5G. The sphere is far smaller than the wavelength, and a value for a range is a mean over photon energy. The dip is the lowest clear local minimum from 390 to 750 nm, and its place is only rough.", "r²SCAN puts the filled d bands of Ag too high, so any transitions from them begin too low, in a true metal by some tenths of an eV.", "The lowest plasmon is taken as the first energy at which ε₁ rises through zero with an ε₂ under 2, or under 5 if that zero is sharp. The strongest peak of energy loss can lie far higher."], "values": {"unscreened_plasma_energy_of_free_electrons_eV": 4.17, "least_unscreened_plasma_energy_over_polarisations_eV": 3.94, "polarisation_of_plasmon_and_onset": "none, as they are those of the mean ε", "lowest_plasmon_eV": 6.78, "interband_onset_eV": null, "reflectance_percent": {"450 nm": 50, "550 nm": 38, "633 nm": 30, "650 nm": 29}, "permittivity_at_633_nm": {"ε1": 3.2, "ε2": 6.8}, "dip_in_reflectance": {"wavelength_nm": 670, "reflectance_percent": 29}, "interband_ε2": {"0.5 eV": 24, "0.75 eV": 7.2, "1 eV": 3.9, "1.25 eV": 4.9, "1.5 eV": 5.7, "2 eV": 7.0, "3 eV": 8.7, "5 eV": 4.0}, "colour_CIELAB": {"L*": 68, "a*": -3, "b*": -13, "C*": 14}, "sunlight_absorbed_by_an_opaque_piece_percent": 47, "daylight_through_a_10_nm_film_percent": 40, "width_of_hyperbolic_range_eV": 0.0, "absorption_of_a_small_sphere_in_water_um2_per_um3": {"400 to 700 nm": 22, "700 to 1350 nm": 17}, "mean_interband_ε2_from_800_to_2500_nm": 7.0}, "structure": {"cell": {"a": 4.041, "c": 11.939}, "sites": [["Ba", "2g", 0, 0, 0.3285], ["Sr", "1a", 0, 0, 0], ["Ag", "1d", 0.5, 0.5, 0.5], ["Ag", "2h", 0.5, 0.5, 0.1474]], "relaxed_in": "r²SCAN", "starting_structure": "a calculated one from the Alexandria database"}, "ground_state": {"method": "r²SCAN", "program": "dft", "energy_above_hull_meV_per_atom": 49, "magnetic_order": "none"}, "notes_on_the_results": {"notes": ["The free electrons' plasma energy is 4.17 eV (4.3 across c and 3.9 along c). The mean ε₁ first rises through zero at 1.71 eV, but with an ε₂ of 5.6 that is too damped to count as a plasmon. The lowest zero that is sharp, or has little loss, is the plasmon at 6.78 eV. By axis, the lowest plasmons are: 6.80 eV (a zero at 1.71 eV is too damped) across c and 6.74 eV (a zero at 1.70 eV is too damped) along c.", "Up to 8 eV, the mean ε₂ of the transitions between bands has local peaks of 13 at 2.5 eV, 4.0 at 5.0 eV and 2.1 at 7.6 eV. It is already over 1 at 0.3 eV, the lowest energy that is looked at, so no onset is given. A clear window, in which it stays under 1 just above the plasmon, is looked for only where the plasmon lies under 5 eV.", "Between 0.5 and 5 eV, a small sphere of it in water absorbs with its most prominent peak at 3.92 eV, where its cross-section for each volume is 92 μm² per μm³ and ε is −2.1 + 3.8i for the polarisation that absorbs most. The sphere's plasmon needs ε₁ near −3.5 and a small ε₂.", "From 7.09 eV to 7.41 eV, ε₁ is negative for one polarisation and positive for another, and that is the widest of several such stretches. But to count as hyperbolic it has to be larger in size than ε₂ in both, and no such range is 0.05 eV wide. Within that stretch it comes nearest at 7.28 eV, where ε is 0.20 + 1.8i across c and −0.18 + 2.0i along c."]}, "run_times": {"this_property": ["r²SCAN single point with independent-particle optics (6 atoms, 324 k-points, 162-point k-mesh for the optics, 114 bands, k·p interpolation between the k-points): 69 s on 4 vCPUs (Intel Xeon)."]}}